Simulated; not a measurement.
{"formula": "YbI2", "space_group": "P-3m1", "property": "dielectric response", "method": {"name": "r²SCAN perturbation theory for the field, and r²SCAN+rVV10 finite displacements for the vibrations, at 0 K", "program": "dft", "known_error": "In our tests against measurements, in r²SCAN, electronic permittivities under 5, in transition metals' compounds, were typically 10% off (4 crystals), and static ones under 20 were 4% off (85, mostly measured at room temperature)."}, "notes": ["In our tests on crystals that have gaps under 1.5 eV and no Pb or Bi, the electronic permittivity was up to 40% off.", "The indices and the reflectance, at normal incidence, hold well below the gap and above the vibrations, and the polarisability is by Clausius and Mossotti's relation. A single permittivity is a mean over directions, and the single index and the reflectance follow from the mean electronic permittivity. The principal indices are listed lowest first, and the birefringence is their spread.", "Tensors have x along a and y in the plane of a and b, and a Born tensor is that of the atom at its site's listed position, with a row for each direction of the field.", "The listed frequencies are harmonic, at Γ and transverse, with each degenerate set given once. Stability away from Γ wasn't calculated.", "The remaining notes are on the crystal's structure and ground state.", "r²SCAN binds trivalent Yb too weakly, by about 0.6 eV for each Yb atom beyond its usual error, and divalent YbCl₂ by 0.4, in our tests against measurement.", "r²SCAN puts ytterbium's filled 4f states too high, so the real gap may be much wider than r²SCAN's.", "The ground state's two gaps alone don't show whether spin–orbit coupling has inverted the bands.", "With spin–orbit coupling a gap in r²SCAN+rVV10 is usually too narrow, unless the bands are inverted, so it needn't be nearer the real one than the gap without."], "caution": "Some of these results are doubtful; see the notes after them.", "structure": {"cell": {"a": 4.402, "c": 6.983}, "sites": [["Yb", "1a", 0, 0, 0], ["I", "2d", "1/3", "2/3", 0.256]], "relaxed_in": "r²SCAN+rVV10", "starting_structure": "a calculated one from the Materials Project"}, "values": {"static_permittivity": 6.55, "electronic_permittivity": 4.64, "ionic_permittivity": 1.91, "refractive_index": 2.15, "principal_refractive_indices": [1.94, 2.254, 2.254], "birefringence": 0.314, "reflectance_below_the_gap": 0.134, "electronic_polarisability_Å3_per_formula_unit": 15.3, "static_permittivity_tensor": [[7.67, 0, 0], [0, 7.67, 0], [0, 0, 4.31]], "electronic_permittivity_tensor": [[5.08, 0, 0], [0, 5.08, 0], [0, 0, 3.76]], "born_charges_e": [{"site": "Yb", "mean": 2.13, "tensor": [[2.47, 0, 0], [0, 2.47, 0], [0, 0, 1.45]]}, {"site": "I", "mean": -1.06, "tensor": [[-1.23, 0, 0], [0, -1.23, 0], [0, 0, -0.72]]}], "infrared_active_frequencies_cm-1": [98, 125], "permittivity_that_each_adds": [1.73, 0.18], "other_optical_frequencies_cm-1": [78, 102], "highest_polar_longitudinal_frequency_cm-1": 134}, "ground_state": {"method": "r²SCAN+rVV10", "program": "dft", "energy_above_hull_meV_per_atom": 0, "magnetic_order": "none"}, "notes_on_the_results": {"notes": ["The least direct gap is only 0.87 eV in r²SCAN+rVV10, whose gaps are usually too narrow, so the electronic permittivity and the figures that grow with it may be too large. In our tests r²SCAN's ε∞ was 7% above measurement in GaAs, but 29% in Cu₂O, whose band edge has d states.", "Of the 1.91 that the ions add to the mean permittivity, 1.73 comes from the vibration at 98 cm⁻¹ (kinetic energy 59% Yb and 41% I) and 0.18 from that at 125 cm⁻¹ (59% Yb and 41% I). The polar vibrations' mean frequency, weighted by what each adds and taken over inverse squares, is 100 cm⁻¹.", "The lowest optical vibration's kinetic energy is 100% I, and the highest one's 59% Yb and 41% I.", "Spin–orbit coupling more than halves the gap in r²SCAN+rVV10, so these values, which leave it out, may be far off.", "The structure's symmetry forbids piezoelectricity."]}, "run_times": {"this_property": ["r²SCAN+rVV10 finite-difference Γ-point phonons with their ground state (3 atoms, 240 k-points): 30 s on 16 vCPUs (AMD EPYC).", "r²SCAN DFPT permittivity and Born charges with their ground state (3 atoms, 240 k-points, 672-point k-mesh for the field's response in a reduced basis, 960-point k-mesh for the sum of the electric susceptibility): 6.0 min on 4 vCPUs (AMD EPYC).", "Together these used 32 vCPU-minutes."]}}